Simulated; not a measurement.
{"formula": "CsMnCr2O8", "space_group": "P-1", "property": "band gap", "method": {"name": "HSE06, without phonons or spin–orbit coupling", "program": "dft", "known_error": "In our tests on 44 magnetic insulators of 3d metals, HSE06 missed the measured gap, mostly an edge of absorption, by 0.7 eV on average, and was usually too wide."}, "notes": ["Whether the gap is direct is judged in the zone of the magnetic cell, which is twice as large as the crystal's primitive cell and folds its bands.", "Excitations within a partly filled d shell can absorb light far below this gap.", "The remaining notes are on the crystal's structure and ground state.", "r²SCAN+U can choose the wrong magnetic order, or give one to a crystal that really has none.", "With a U, an order of the d orbitals can distort a crystal far more than it really does."], "structure": {"cell": {"a": 5.184, "b": 5.267, "c": 8.281, "alpha": 92.24, "beta": 90.36, "gamma": 118.59}, "sites": [["Cs", "1a", 0, 0, 0], ["Mn", "1b", 0, 0, 0.5], ["Cr", "2i", 0.3406, 0.6779, 0.2967], ["O", "2i", 0.0761, 0.7551, 0.3556], ["O", "2i", 0.2712, 0.3614, 0.3546], ["O", "2i", 0.3285, 0.0674, 0.6353], ["O", "2i", 0.3392, 0.6703, 0.103]], "relaxed_in": "r²SCAN+U (U = 1.7 eV on Mn and 1 eV on Cr)", "starting_structure": "a calculated one from the Alexandria database"}, "values": {"band_gap_eV": 2.71, "gap_type": "indirect", "least_direct_gap_eV": 2.81, "sizes_of_the_largest_moments_within_atomic_spheres_μB": {"Mn": 3.27}}, "ground_state": {"method": "r²SCAN+U", "program": "dft", "energy_above_hull_meV_per_atom": 14, "band_gap_eV": 1.47, "magnetic_order": "antiferromagnetic"}, "notes_on_the_results": {"notes": ["The remaining notes are on the crystal's structure and ground state.", "The crystal's relaxation began in space group P-3 with 12 atoms in the primitive cell, and didn't keep that symmetry."]}, "run_times": {"this_property": ["HSE06 single point with band energies (24 atoms, 24 k-points, bands at 4 k-points, spin-polarised): 2.2 min on 16 vCPUs (Intel Xeon)."]}}